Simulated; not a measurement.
{"formula": "CaCO3", "space_group": "R-3c", "property": "surface energy and band edges", "of": {"face": "(0 0 0 1)", "termination": "half a plane of Ca, with CO3 at 1.41 Å beneath it as cut"}, "method": {"name": "r²SCAN on a slab, with HSE06 for the band edges that are marked so", "program": "dft", "known_error": "In our tests on ten faces, ionisation energies were on average 0.4 eV off in HSE06 and 0.8 in r²SCAN, and up to 1.1 and 1.7 too low (MgO), and seven faces' affinities 0.3 and 0.4 eV off on average, and up to 0.9 and 1.2; the surface energy is untested."}, "notes": ["The cut leaves half of one plane on each side, and a face that ends in a whole plane can have very different values.", "The cut breaks 13.8 Ca–O (2.36 Å) bonds per nm², for the two new faces together.", "The slab is bare and stoichiometric. A learned potential (PET-OMat) chose its cut and starting positions, from which r²SCAN relaxed it, with its middle held. A reconstruction may have been missed.", "The remaining notes are on the crystal's structure and ground state.", "The gap in r²SCAN is typically 20 to 30% too narrow, by our tests."], "caution": "Some of these results are doubtful; see the notes after them.", "values": {"surface_energy_J_per_m2": 0.78, "ionisation_energy_eV": 5.83, "electron_affinity_eV": 0.03, "ionisation_energy_hse06_eV": 6.75, "electron_affinity_hse06_eV": -0.38, "tensile_surface_stress_averaged_over_directions_N_per_m": 0.8, "outer_atoms_move_out_from_slab_middle_A": {"Ca": -0.25}}, "measured": ["Measured on CaCO3 (R-3c): surface energy 0.23 J/m² (experimental).", "Measured on CaCO3 (R-3c): surface energy 0.23 J/m² (single crystal, 298 K).", "Measured on CaCO3 (R-3c): surface energy 0.23 J/m² (single crystal, solid-vapour)."], "structure": {"cell": {"a": 5.003, "c": 16.966}, "sites": [["Ca", "6b", 0, 0, 0], ["C", "6a", 0, 0, 0.25], ["O", "18e", 0.2571, 0, 0.25]], "relaxed_in": "r²SCAN", "starting_structure": "a calculated one from the Materials Project", "slab": {"atoms": 80, "thickness_A": 22.6, "surface_cell": {"a": 5.0, "b": 8.67, "gamma": 90.0}}}, "ground_state": {"method": "r²SCAN", "program": "dft", "energy_above_hull_meV_per_atom": 0, "magnetic_order": "none"}, "notes_on_the_results": {"notes": ["Relaxing moves O atoms by up to 1.9 Å, so the values are of a face that has rearranged, and may no longer end as it was cut.", "The slab's lowest empty level lies 0.6 eV below the crystal's conduction band. It isn't counted as a state of the face, since it is bound by under 0.7 eV, if at all, and so probably spreads into the vacuum.", "The remaining notes are on the crystal's structure and ground state.", "The crystal's relaxation began in space group P2_1/c with 20 atoms in the primitive cell, and ended within 0.03 Å of the higher symmetry of space group R-3c."]}, "run_times": {"this_property": ["The learned potential PET-OMat, first guess at the structure, which DFT may not use (10 atoms): 8 s on 4 vCPUs (Intel Xeon).", "The learned potential PET-OMat, screening and relaxations of candidate slabs, 3 runs (at most 128 atoms): from 91 s (1 face) to 11 min (13 faces) on 16 vCPUs (AMD EPYC), summing to 15 min.", "r²SCAN relaxation in a fixed cell, 6 runs (8 k-points, cell with vacuum): from 20 s (60 atoms, 10 steps) to 89 s (100 atoms, 8 steps) on 16 vCPUs, summing to 4.8 min.", "r²SCAN single point, 8 runs (cell with vacuum): from 9 s (60 atoms, 6 k-points) to 36 s (100 atoms, 8 k-points) on 16 vCPUs, summing to 2.8 min.", "r²SCAN single point, 4 runs: from 9 s (20 atoms, 60 k-points) to 29 s (40 atoms, 6 k-points, cell with vacuum) on 4 vCPUs, summing to 66 s.", "r²SCAN single point with band energies, 3 runs (cell with vacuum): from 65 s (60 atoms, 12 k-points, bands at 22 k-points) to 2.4 min (80 atoms, 12 k-points, bands at 29 k-points) on 16 vCPUs (Intel Xeon), summing to 5.6 min.", "r²SCAN single point with band energies, 2 runs (10 atoms, bands at 1 k-point): 3 s (50 k-points) and 3 s (4×4×4 k-mesh) on 4 vCPUs (AMD EPYC).", "HSE06 single point with band energies (10 atoms, 50 k-points, bands at 4 k-points): 14 s on 16 vCPUs (Intel Xeon).", "HSE06 single point, 3 runs (6 k-points, cell with vacuum): from 64 s to 80 s (both of those: 60 atoms) on 16 vCPUs, summing to 3.6 min.", "Together these used 8.5 vCPU-hours.", "These runs were for 3 cuts of its faces together."]}}